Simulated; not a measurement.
{"reaction": "[AlH2(OMe)]2 → 2 AlH2(OMe)", "what": "Splitting the dimer of dihydrido(methoxo)aluminium, in the gas", "ligands": {"OMe": "methoxo"}, "about": "Each species is calculated as one uncharged molecule in vacuum, in its lowest form found, whatever its form in a real solid, liquid or vapour. Molecules are chosen to fill series, and some have never been made.", "series": ["Splitting the dimer of MH2(OMe), in the gas", "Splitting the dimer of Al(OMe)Z2, in the gas", "Splitting the dimer of AlH2Z, in the gas"], "method": {"program": "The DFT code, in Gaussian basis sets, with all electrons and scalar relativity (X2C).", "structures": "Shapes, conformers and spins were searched with the learned potential OrbMol-v2. The lowest few of each spin were then relaxed in PBE0-D3(BJ), which also gave the harmonic vibrations. That used x2c-TZVPPall on C and H, and the energies' basis on other atoms.", "energies": "Single points on those structures, each with a search for lower electronic states, in x2c-TZVPPall (quadruple zeta from K on) with added diffuse functions, and with no counterpoise correction. Open shells are unrestricted, and so is a singlet where that lowers it. Each species has the spin that is lowest in ωB97M-V, which is the main method. ωB97M(2) is a double hybrid.", "CCSD(T)": "On restricted Hartree–Fock orbitals, in x2c-TZVPPall, plus MP2's change on going to x2c-QZVPPall with added diffuse functions. Hf to Hg instead have cc-pwCVTZ-PP and cc-pwCVQZ-PP, with core potentials. The valence is correlated, with any shells just under it, and the rest is frozen. It isn't extrapolated to a complete basis.", "thermal_terms": "An ideal gas at 1 bar, of rigid rotors with PBE0-D3(BJ)'s unscaled harmonic vibrations. The entropy of modes under about 100 cm⁻¹ is damped by Grimme's formula. Only one conformer counts, so entropies and free energies of floppy molecules are rough. All the methods share these terms, and the spin–orbit shift.", "charges_and_bond_orders": "Intrinsic charges and spin populations come from the DFT code's own form of intrinsic atomic orbitals, and bond orders are Wiberg–Mayer indices in similar orbitals.", "spin_orbit_coupling": "Only degenerate radicals' first-order lowering is counted, from their PBE0 orbitals, or for a free atom from the DFT code's built-in PBE atom."}, "check_against_measurements": "This reaction counts as unchecked, as the check had too few cases like it. On 20 measured enthalpies of splitting dimers (halides of Li, Na, K, Al, Ga, In, Sn and Fe, and Al2Me6), ωB97M-V is off by a mean of 5 kJ/mol (3.1%), and passes the marks that were set beforehand.", "check_of_the_search": "Of 139 random reactions that were searched again, with 2.5 times the effort and other random starts, 0 of 263 species and 2 of 32 saddles came out over 4 kJ/mol lower. The largest fall in a barrier was 41 kJ/mol (13%). The reaction enthalpies moved by a mean of 0.1 kJ/mol (0.04%). That leaves out 1 whose repeat hadn't ended.", "products_less_reactants": {"enthalpy_at_298_K_kJ_per_mol": {"ωB97M-V": 243.3, "PBE0-D3(BJ)": 243.5, "r²SCAN-D4": 247.4, "ωB97M(2)": 242.2, "CCSD(T)": 248.6}, "agreement": "The 5 values agree on its sign. They span 6 kJ/mol, or 3% of ωB97M-V's.", "its_parts_kJ_per_mol": {"ωB97M-V electronic energy": 252.1, "spin–orbit shift": 0.0, "PBE0-D3(BJ) zero-point energy": -11.9, "heating to 298 K": 3.1}, "PBE0-D3(BJ)_entropy_at_298_K_J_per_mol_K": 193, "ωB97M-V_Gibbs_energy_at_1_bar_kJ_per_mol": {"298 K": 186, "500 K": 145, "700 K": 106}, "D3(BJ)_dispersion's_part_of_PBE0's_value_kJ_per_mol": 13.6}, "ceilings_on_the_rate": {"method": "A rough ceiling, as no path was searched: the equilibrium constant, times the rate at which the two products would rejoin if every collision of hard spheres 5 Å across did so, and at most kT/h. A barrier to rejoining, a change of spin or the need to line up makes the real rate lower, perhaps by powers of ten. It's the forward rate alone, in the high-pressure limit, so a small molecule at a reactor's pressure can be far slower, and a surface far faster. The rates aren't checked against measurements, and an error of 10 kJ/mol changes one 8-fold at 300 °C. The methods share their entropies, whose error can be tenfold too, and isn't in the spread.", "200 °C": {"log10_of_the_rate_per_s": {"ωB97M-V": -7.1, "PBE0-D3(BJ)": -7.1, "r²SCAN-D4": -7.5, "ωB97M(2)": -7.0, "CCSD(T)": -7.7}, "spread_across_methods_in_powers_of_ten": 0.7, "in_ωB97M-V": {"set_by": "the products' parting", "ΔH_kJ_per_mol": 242, "log10_of_the_prefactor_of_exp(−ΔH/RT)_per_s": 19.6}}, "300 °C": {"log10_of_the_rate_per_s": {"ωB97M-V": -2.4, "PBE0-D3(BJ)": -2.4, "r²SCAN-D4": -2.8, "ωB97M(2)": -2.3, "CCSD(T)": -2.9}, "spread_across_methods_in_powers_of_ten": 0.6, "in_ωB97M-V": {"set_by": "the products' parting", "ΔH_kJ_per_mol": 240, "log10_of_the_prefactor_of_exp(−ΔH/RT)_per_s": 19.5}}, "400 °C": {"log10_of_the_rate_per_s": {"ωB97M-V": 0.9, "PBE0-D3(BJ)": 0.8, "r²SCAN-D4": 0.5, "ωB97M(2)": 0.9, "CCSD(T)": 0.4}, "spread_across_methods_in_powers_of_ten": 0.5, "in_ωB97M-V": {"set_by": "the products' parting", "ΔH_kJ_per_mol": 239, "log10_of_the_prefactor_of_exp(−ΔH/RT)_per_s": 19.4}}}, "species": [{"species": "[AlH2(OMe)]2", "name": "dihydrido(methoxo)aluminium dimer", "formula": "C2H10Al2O2", "spin": "singlet", "starts_relaxed": {"by the learned potential": 64, "by DFT, until clearly higher": 1}, "in_PBE0-D3(BJ)": {"bonds_to_the_centre": [{"ligand": "H", "count": 4, "distances_Å": {"Al–H": 1.586}, "bond_order": 0.88, "relaxed_force_constant_N_per_m": 207, "ligand's_intrinsic_charge_e": -0.25}, {"ligand": "OMe", "count": 2, "binds": "bridging", "distances_Å": {"Al–O": [1.846, 1.846]}, "sum_of_those_bonds'_orders": 0.91, "ligand's_intrinsic_charge_e": -0.42}], "angles_degrees": {"H–Al–H": [121], "H–Al–O": [108, 115], "O–Al–O": [82]}, "distance_between_the_centres_Å": 2.797, "bond_order_between_the_centres": 0.04, "centre's_charge_e": {"intrinsic": 0.93, "Bader": 2.37}, "dipole_moment_D": 0.02, "highest_filled_level_eV": -7.67, "orbital_gap_eV": 7.08, "zero_point_energy_kJ_per_mol": 301.7, "entropy_at_298_K_J_per_mol_K": 398, "strongest_harmonic_infrared_bands_[cm⁻¹,km/mol]": [[630, 281], [734, 641], [768, 454], [1107, 490], [1904, 804]], "atoms_Å": "Al 0.000 0.000 0.000; H 0.670 1.169 0.837; H 0.012 0.005 -1.586; C 1.692 -1.946 1.386; O 0.451 -1.606 0.790; H 1.525 -2.381 2.373; H 2.307 -1.051 1.503; H 2.219 -2.666 0.758; Al -1.231 -2.114 1.355; H -1.902 -3.284 0.519; H -1.240 -2.116 2.941; C -2.923 -0.177 -0.041; O -1.683 -0.509 0.563; H -2.750 0.349 -0.981; H -3.490 -1.085 -0.252; H -3.500 0.463 0.628"}}, {"species": "AlH2(OMe)", "name": "dihydrido(methoxo)aluminium", "formula": "CH5AlO", "spin": "singlet", "starts_relaxed": {"by the learned potential": 24, "by DFT, until clearly higher": 3}, "in_PBE0-D3(BJ)": {"bonds_to_the_centre": [{"ligand": "H", "count": 2, "distances_Å": {"Al–H": 1.584}, "bond_order": 0.89, "relaxed_force_constant_N_per_m": 211, "ligand's_intrinsic_charge_e": -0.25}, {"ligand": "OMe", "count": 1, "distances_Å": {"Al–O": 1.687}, "bond_order": 0.83, "relaxed_force_constant_N_per_m": 405, "ligand's_intrinsic_charge_e": -0.49}], "angles_degrees": {"H–Al–H": [125], "H–Al–O": [116, 118]}, "centre's_charge_e": {"intrinsic": 0.98, "Bader": 2.31}, "dipole_moment_D": 0.88, "highest_filled_level_eV": -8.11, "orbital_gap_eV": 7.05, "zero_point_energy_kJ_per_mol": 144.9, "entropy_at_298_K_J_per_mol_K": 295, "strongest_harmonic_infrared_bands_[cm⁻¹,km/mol]": [[611, 230], [785, 263], [1223, 168], [1921, 145], [1957, 182]], "atoms_Å": "Al 0.000 0.000 0.000; H -0.324 -1.495 0.410; H -0.945 1.235 0.250; C 2.540 -0.486 -1.150; O 1.467 0.324 -0.766; H 2.696 -0.415 -2.231; H 2.381 -1.542 -0.898; H 3.458 -0.153 -0.656"}}], "notes_on_the_results": {"remarks": ["The dimer is bridged by 2 OMe."]}, "run_times": ["search over shapes, conformers and spins, with the learned potential OrbMol-v2, 2 runs (8 to 16 atoms): 32 to 167 s each on 4 vCPUs (AMD EPYC).", "PBE0-D3(BJ) relaxations and vibrations, in the DFT code (16 atoms): 113 s on 8 vCPUs (AMD EPYC).", "single points in four functionals, with PBE0's charges and bond orders, in the DFT code (16 atoms): 69 s on 8 vCPUs (AMD EPYC).", "PBE0-D3(BJ) relaxations and vibrations, in the DFT code (8 atoms): 72 s on 4 vCPUs (AMD EPYC).", "single points in four functionals, with PBE0's charges and bond orders, in the DFT code (8 atoms): 33 s on 4 vCPUs (AMD EPYC).", "CCSD(T) in a triple-zeta basis, and MP2 in a quadruple-zeta one, in the DFT code (16 atoms): 81 s on 16 vCPUs (AMD EPYC).", "CCSD(T) in a triple-zeta basis, and MP2 in a quadruple-zeta one, in the DFT code (8 atoms): 11 s on 8 vCPUs (AMD EPYC)."]}